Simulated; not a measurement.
{"material": "Fm-3m ScAs(100) on Fd-3m Fe₃O₄(100)", "family": "joints between two conductors", "design": {"substrate": "Fe3O4", "film": "ScAs", "fit": 1}, "method": "One abrupt interface between two stoichiometric slabs in vacuum, at 0 K, with the film strained to the substrate. Indices are on the axes of each space group's standard setting. Each crystal was relaxed beforehand in r²SCAN+rVV10 in VASP. The learned potential PET-MAD ranked its faces and endings, and with D3 chose the arrangement, and but for magnetic metals and some other magnets set the film's thinning and inner displacements and each slab's far face, which DFT holds as they are. r²SCAN+rVV10 in our DFT code (PAW, 480 eV, dipole correction) relaxed up to 6 Å on each side of the interface, and the same atoms of each slab alone, for up to three pairs of endings. The values are those of the pair with the highest work of separation less the cost of its two cuts, which is the potential's less what the bare slabs gain in DFT.", "check_against_measurements": {"summary": "The works were compared with published values for 30 pairs. The 6 pairs of solid elements, whose values rest on estimated surface energies, were 0.27 J/m² off (root mean square), but the 24 of a metal on a carbide, nitride or boride, mostly measured as liquid drops and then raised by 28% (the median by which the solid metals' calculated surface energies exceed their liquids' measured surface tensions), were 1.3 J/m² too high on average, and their differences hardly beat predicting none (1.15 against 1.26 J/m²). The work functions of 41 faces, nearly all of elements, were 0.31 eV off, and 0.11 eV too low on average. Works between other compounds, and the distance, are unchecked. About a fifth of the library was added after this comparison: most of its magnets, ordered alloys and semimetals, every crystal of over 24 atoms, and those with Pr, Nd or a noble gas.", "properties": {"work of separation": {"bar": "missed, with an error in a change of 1.18 J/m², against a bar of 0.45 and 1.44 for predicting no change", "least_change_taken_as_resolved": "1.45 J/m²"}, "contact potential": {"bar": "missed, with an error in a change of 0.41 eV, against a bar of 0.30 and 0.82 for predicting no change", "least_change_taken_as_resolved": "0.45 eV"}}}, "warnings": ["r²SCAN often makes a magnetic metal's moments too large, as it may Fe₃O₄'s.", "Nothing tests how far the two crystals would react in time, or whether this interface could be grown. Other faces, endings or oxygen contents can give very different values."], "caution": "Some of these results are doubtful; see the notes after them.", "substrate": {"formula": "Fe3O4", "space_group": "Fd-3m", "lattice_lengths_A": [8.33, 8.33, 8.33], "face": "(100)", "cells_in_the_ending": 1, "outer_planes_before_relaxing": "Fe, Fe₂O₄ at 1.0 Å, Fe at 2.1 Å", "on_the_relaxed_bare_face": "each element's outermost atom lies at a depth of 0.0 Å for Fe and 0.0 Å for O", "bare_work_function_eV": 3.93}, "film": {"formula": "ScAs", "space_group": "Fm-3m", "lattice_lengths_A": [5.47, 5.47, 5.47], "face": "(100)", "cells_in_the_ending": 1, "outer_planes_before_relaxing": "ScAs, ScAs at 2.7 Å", "on_the_relaxed_bare_face": "each element's outermost atom lies at a depth of 0.0 Å for As and 0.2 Å for Sc", "note": "The lattice lengths are the unstrained crystal's, and the bare levels the strained film's.", "bare_work_function_eV": 4.35}, "fit": "5 cells of ScAs(100) on 2 of Fe₃O₄(100), with [031] along [001], in 69.4 Å² and 134 atoms; the film is strained by −3.7% and −3.7% in the plane and +1.6% along its normal", "values": {"work_of_separation_J_per_m2": 0.97, "shortest_distance_across_A": 2.63, "contact_potential_eV": 0.42}, "standard_errors": {}, "definitions": {"work_of_separation_J_per_m2": "The energy to part the interface into two relaxed slabs, with the film still strained.", "shortest_distance_across_A": "The shortest distance between an atom of the substrate and one of the film.", "contact_potential_eV": "The film's work function less the substrate's, on the bare faces that join."}, "search": ["the learned potential PET-MAD, with D3's dispersion, relaxed 32 placings of 2 pairs of endings, and has a work of separation of 2.12 J/m² for this one", "Fe₃O₄ ends, before relaxing and in one cell of its face, in Fe, Fe₂O₄ at 1.0 Å, Fe at 2.1 Å", "ScAs ends, before relaxing and in one cell of its face, in ScAs, ScAs at 2.7 Å", "the potential has no spin, and was given V in place of Fe", "in the search, magnetic Fe₃O₄ kept its bulk's structure throughout"], "other_endings": ["in the same DFT with Fe₃O₄ ending in Fe₂O₄, Fe at 1.1 Å, Fe₂O₄ at 2.1 Å, which ranks 0.05 J/m² behind: contact potential −0.53 eV and work of separation 1.14 J/m², with a bare work function of 4.88 eV for Fe₃O₄ and Sc–O nearest across (its joined cell's furthest atom, of Sc, moved 1.17 Å)"], "bonding": "shortest distance across 2.63 Å (As–Fe, the film's atom first); contacts within 1.17 times their covalent radii and 0.7 Å of both atoms' shortest: As–Fe 5.8 per nm² at 2.63–2.67 Å, Sc–Fe 8.6 per nm² at 2.84–3.47 Å", "magnetism": ["bulk Fe₃O₄ is ferrimagnetic, with 3.8 µB on Fe (opposed) and 3.8 µB on Fe and 4.0 µB for each formula unit, which came lowest from 7 collinear starts in VASP's r²SCAN before it was relaxed, by 116 meV for each magnetic atom; longer and non-collinear orders weren't tried, and the real crystal's may differ", "in our DFT code's spheres, which differ from VASP's, its magnetic atoms nearest the interface have 2.8 to 2.9 µB on Fe, against 2.9 to 3.1 µB on Fe at the bare face; inside the slab they have 3.5 µB on Fe", "with spins started as in the bulk, the joined cell has 54.3 µB, and its parts 52.0"], "moments_of_the_structures_atoms_bohr_magnetons": [0.06, 0.06, 3.8, 3.81, 0.49, 0.49, -3.54, 0.12, 0.12, 3.75, 3.75, 0.14, 0.13, -3.52, 0.08, 0.08, 3.64, 3.66, 0.07, 0.07, -3.52, 0.09, 0.06, 3.55, 3.56, 0.07, 0.05, -3.52, 0.08, 0.08, 3.52, 3.51, 0.09, 0.08, -3.49, 0.16, 0.15, 3.53, 3.52, 0.06, 0.07, -2.77, 0.06, 0.06, 3.81, 3.81, 0.48, 0.49, -3.54, 0.12, 0.12, 3.75, 3.75, 0.14, 0.13, -3.53, 0.08, 0.08, 3.64, 3.65, 0.06, 0.07, -3.53, 0.08, 0.06, 3.54, 3.57, 0.08, 0.07, -3.51, 0.07, 0.06, 3.56, 3.54, 0.08, 0.06, -3.49, 0.1, 0.09, 3.48, 3.61, 0.07, 0.06, -2.91, -0.0, 0.0, -0.0, -0.0, -0.0, 0.0, -0.01, -0.0, 0.07, -0.01, -0.0, 0.0, -0.0, 0.0, -0.0, 0.0, 0.01, -0.0, -0.03, 0.01, -0.0, 0.0, -0.0, 0.0, 0.0, 0.0, -0.01, 0.0, -0.01, -0.01, -0.0, -0.0, -0.0, 0.0, 0.0, 0.0, 0.0, 0.0, -0.01, 0.02, -0.0, 0.0, -0.0, -0.0, -0.0, 0.0, 0.01, -0.0, 0.07, 0.01], "structure": {"cell_A": [[5.89, 5.89, 0.0], [-5.89, 5.89, 0.0], [0.0, 0.0, 38.4]], "symbols": "O O Fe Fe O O Fe O O Fe Fe O O Fe O O Fe Fe O O Fe O O Fe Fe O O Fe O O Fe Fe O O Fe O O Fe Fe O O Fe O O Fe Fe O O Fe O O Fe Fe O O Fe O O Fe Fe O O Fe O O Fe Fe O O Fe O O Fe Fe O O Fe O O Fe Fe O O Fe Sc As Sc As Sc As Sc As Sc As Sc As Sc As Sc As Sc As Sc As Sc As Sc As Sc As Sc As Sc As Sc As Sc As Sc As Sc As Sc As Sc As Sc As Sc As Sc As Sc As", "substrate_atoms": 84, "positions_from_the_learned_potential_A": [[2.95, 4.36, 6.91], [-2.95, 7.42, 6.91], [1.47, 2.95, 6.95], [-1.47, 8.84, 6.95], [-0.0, 7.42, 6.99], [-0.0, 10.25, 6.99], [-2.95, 5.89, 7.99], [-1.42, 8.84, 9.0], [1.42, 2.95, 9.0], [-0.0, 4.42, 9.04], [-0.0, 1.47, 9.04], [-4.47, 5.89, 9.07], [-1.42, 5.89, 9.07], [-2.95, 8.84, 10.08], [-0.0, 7.31, 11.08], [-0.0, 10.36, 11.08], [-1.47, 5.89, 11.12], [-4.42, 5.89, 11.12], [2.95, 4.47, 11.16], [-2.95, 7.31, 11.16], [-0.0, 8.84, 12.16], [-4.36, 5.89, 13.16], [-1.53, 5.89, 13.16], [-2.95, 7.36, 13.2], [2.95, 4.42, 13.2], [-1.53, 8.84, 13.24], [1.53, 2.95, 13.24], [0.0, 0.0, 14.24], [2.95, 4.36, 15.24], [-2.95, 7.42, 15.24], [1.47, 2.95, 15.28], [-1.47, 8.84, 15.28], [-0.0, 7.42, 15.32], [0.0, 4.36, 15.32], [-2.95, 5.89, 16.32], [-1.42, 8.84, 17.33], [1.42, 2.95, 17.33], [-0.0, 4.42, 17.37], [-0.0, 1.47, 17.37], [-4.47, 5.89, 17.4], [-1.42, 5.89, 17.4], [2.95, 2.95, 18.41], [-2.95, 4.36, 6.91], [2.95, 7.42, 6.91], [1.47, 8.84, 6.95], [-1.47, 2.95, 6.95], [-0.0, 1.53, 6.99], [-0.0, 4.36, 6.99], [2.95, 5.89, 7.99], [-1.42, 2.95, 9.0], [1.42, 8.84, 9.0], [-0.0, 10.31, 9.04], [0.0, 7.36, 9.04], [1.42, 5.89, 9.07], [4.47, 5.89, 9.07], [2.95, 8.84, 10.08], [-0.0, 1.42, 11.08], [-0.0, 4.47, 11.08], [4.42, 5.89, 11.12], [1.47, 5.89, 11.12], [-2.95, 4.47, 11.16], [2.95, 7.31, 11.16], [-0.0, 2.95, 12.16], [1.53, 5.89, 13.16], [4.36, 5.89, 13.16], [2.95, 7.36, 13.2], [-2.95, 4.42, 13.2], [-1.53, 2.95, 13.24], [1.53, 8.84, 13.24], [0.0, 5.89, 14.24], [-2.95, 4.36, 15.24], [2.95, 7.42, 15.24], [1.47, 8.84, 15.28], [-1.47, 2.95, 15.28], [-0.0, 1.53, 15.32], [-0.0, 10.25, 15.32], [2.95, 5.89, 16.32], [-1.42, 2.95, 17.33], [1.42, 8.84, 17.33], [-0.0, 10.31, 17.37], [-0.0, 7.36, 17.37], [1.42, 5.89, 17.4], [4.47, 5.89, 17.4], [-2.95, 2.95, 18.41], [-3.54, 7.07, 31.27], [-2.36, 4.71, 31.49], [-2.36, 4.71, 28.63], [-3.54, 7.07, 28.6], [-3.54, 7.07, 25.85], [-2.36, 4.71, 25.85], [-2.36, 4.7, 23.08], [-3.54, 7.06, 23.1], [-3.56, 7.0, 20.45], [-2.4, 4.62, 20.15], [-0.0, 5.89, 31.27], [1.18, 3.53, 31.49], [1.18, 3.53, 28.63], [-0.0, 5.89, 28.6], [-0.0, 5.89, 25.85], [1.18, 3.53, 25.85], [1.2, 3.55, 23.08], [-0.0, 5.89, 23.05], [-0.0, 5.89, 20.37], [1.21, 3.57, 20.2], [1.17, 9.43, 31.27], [2.35, 7.07, 31.49], [2.35, 7.07, 28.63], [1.17, 9.42, 28.6], [1.18, 9.42, 25.85], [2.35, 7.07, 25.85], [2.35, 7.08, 23.08], [1.16, 9.42, 23.16], [1.1, 9.44, 20.58], [2.39, 7.16, 20.14], [-1.18, 2.36, 31.27], [5.89, 5.89, 31.49], [5.89, 5.89, 28.63], [-1.18, 2.36, 28.6], [-1.18, 2.35, 25.85], [5.89, 5.89, 25.85], [5.89, 5.89, 23.11], [-1.16, 2.36, 23.16], [-1.11, 2.34, 20.58], [5.88, 5.89, 20.08], [3.53, 4.71, 31.27], [-1.18, 8.25, 31.49], [-1.18, 8.25, 28.63], [3.53, 4.71, 28.6], [3.53, 4.71, 25.85], [-1.18, 8.24, 25.85], [-1.21, 8.23, 23.08], [3.53, 4.73, 23.1], [3.55, 4.78, 20.44], [-1.23, 8.22, 20.2]], "relaxed_positions_A": [[2.95, 4.36, 6.91], [-2.95, 7.42, 6.91], [1.47, 2.95, 6.95], [-1.47, 8.84, 6.95], [0.0, 7.42, 6.99], [0.0, 10.25, 6.99], [-2.95, 5.89, 7.99], [-1.42, 8.84, 9.0], [1.42, 2.95, 9.0], [0.0, 4.42, 9.04], [0.0, 1.47, 9.04], [-4.47, 5.89, 9.07], [-1.42, 5.89, 9.07], [-2.95, 8.84, 10.08], [0.0, 7.31, 11.08], [0.0, 10.36, 11.08], [-1.47, 5.89, 11.12], [-4.42, 5.89, 11.12], [2.95, 4.47, 11.16], [-2.95, 7.31, 11.16], [0.0, 8.84, 12.16], [-4.3, 5.87, 13.16], [-1.47, 5.87, 13.14], [-2.9, 7.34, 13.2], [2.99, 4.44, 13.19], [-1.53, 8.83, 13.24], [1.54, 2.94, 13.22], [0.05, 0.01, 14.25], [3.0, 4.44, 15.25], [-2.87, 7.32, 15.26], [1.66, 2.92, 15.21], [-1.5, 8.85, 15.28], [0.07, 7.43, 15.28], [0.08, 4.36, 15.26], [-2.84, 5.87, 16.45], [-1.35, 8.8, 17.24], [1.47, 2.94, 17.22], [0.1, 4.4, 17.25], [0.15, 1.36, 17.34], [-4.45, 5.86, 17.36], [-1.23, 5.84, 17.41], [3.0, 2.92, 18.34], [-2.95, 4.36, 6.91], [2.95, 7.42, 6.91], [1.47, 8.84, 6.95], [-1.47, 2.95, 6.95], [0.0, 1.53, 6.99], [0.0, 4.36, 6.99], [2.95, 5.89, 7.99], [-1.42, 2.95, 9.0], [1.42, 8.84, 9.0], [0.0, 10.31, 9.04], [0.0, 7.36, 9.04], [1.42, 5.89, 9.07], [4.47, 5.89, 9.07], [2.95, 8.84, 10.08], [0.0, 1.42, 11.08], [0.0, 4.47, 11.08], [4.42, 5.89, 11.12], [1.47, 5.89, 11.12], [-2.95, 4.47, 11.16], [2.95, 7.31, 11.16], [0.0, 2.95, 12.16], [1.6, 5.91, 13.15], [4.43, 5.89, 13.16], [3.01, 7.37, 13.24], [-2.92, 4.39, 13.27], [-1.52, 2.94, 13.27], [1.54, 8.83, 13.22], [0.05, 5.89, 14.22], [-2.84, 4.32, 15.36], [2.99, 7.47, 15.34], [1.54, 8.85, 15.23], [-1.35, 2.95, 15.41], [0.06, 1.54, 15.31], [0.08, 10.23, 15.29], [2.99, 5.91, 16.42], [-1.19, 2.84, 17.58], [1.3, 8.87, 17.51], [-0.01, 10.36, 17.32], [0.04, 7.31, 17.26], [1.39, 5.92, 17.38], [4.6, 5.88, 17.34], [-2.91, 2.92, 18.26], [-3.49, 7.05, 31.3], [-2.31, 4.69, 31.52], [-2.31, 4.69, 28.66], [-3.49, 7.05, 28.63], [-3.49, 7.05, 25.88], [-2.31, 4.69, 25.88], [-2.32, 4.68, 23.12], [-3.49, 7.04, 23.12], [-3.51, 6.99, 20.42], [-2.34, 4.64, 20.22], [0.04, 5.87, 31.3], [1.22, 3.51, 31.52], [1.22, 3.51, 28.66], [0.04, 5.87, 28.63], [0.04, 5.87, 25.88], [1.22, 3.51, 25.88], [1.24, 3.52, 23.11], [0.04, 5.87, 23.08], [0.04, 5.87, 20.4], [1.25, 3.52, 20.23], [1.22, 9.41, 31.3], [2.4, 7.05, 31.52], [2.4, 7.05, 28.66], [1.22, 9.4, 28.63], [1.22, 9.4, 25.88], [2.4, 7.05, 25.88], [2.4, 7.06, 23.12], [1.21, 9.4, 23.15], [1.18, 9.4, 20.52], [2.42, 7.09, 20.22], [-1.14, 2.34, 31.3], [5.93, 5.87, 31.52], [5.93, 5.87, 28.66], [-1.14, 2.34, 28.63], [-1.13, 2.33, 25.88], [5.93, 5.87, 25.88], [5.93, 5.87, 23.13], [-1.12, 2.34, 23.15], [-1.09, 2.34, 20.5], [5.93, 5.87, 20.27], [3.58, 4.69, 31.3], [-1.14, 8.23, 31.52], [-1.14, 8.23, 28.66], [3.58, 4.69, 28.63], [3.58, 4.69, 25.88], [-1.13, 8.22, 25.88], [-1.15, 8.22, 23.12], [3.58, 4.7, 23.12], [3.59, 4.75, 20.43], [-1.16, 8.22, 20.23]], "largest_force_eV_per_A": 0.069}, "notes_on_the_results": {"warnings": ["ScAs has few states at its Fermi level, which its faces, strain or doping can therefore move, and it's calculated without spin–orbit coupling."]}, "run_times": ["structure search with the learned potential PET-MAD and D3 (134 atoms): 213 s on 16 vCPUs (AMD EPYC).", "r²SCAN+rVV10 relaxation of a slab in our DFT code, 6 runs (50 to 134 atoms): 62 to 3,353 s each on 16 vCPUs (AMD EPYC).", "r²SCAN+rVV10 single point of a slab in our DFT code, 2 runs (134 atoms): 270 to 1,139 s each on 60 vCPUs (Intel Xeon).", "r²SCAN+rVV10 single point of a slab in our DFT code, 3 runs (50 to 84 atoms): 45 to 582 s each on 16 vCPUs (AMD EPYC, Intel Xeon)."]}